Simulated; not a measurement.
{"material": "Pb on Ga₂AsSb(001)", "family": "semiconductors under one contact", "design": {"semiconductor": "Ga2AsSb", "face": "(001)", "contact": "Pb"}, "name": "Pb on Ga₂AsSb(001)", "semiconductor": "Ga2AsSb", "semiconductor_face": "(001)", "contact": "Pb", "contact_structure": "fcc", "contact_space_group": "Fm-3m", "spin": "none, so any magnetic order is left out", "terminating_element": null, "segregated_element": null, "method": "Periodic cells of alternating semiconductor and contact, each with two interfaces and its own orientation of the contact, which takes the strain. The learned potential PET-MAD chose each cell's endings and arrangement. Our DFT code then relaxed all but the semiconductor's middle in r²SCAN (PAW, 480 eV). A barrier joins r²SCAN's Fermi level to the bulk's HSE06 band edges through the electrostatic potential in that middle, with spin–orbit coupling in the valence edge. It and the interface energy are means of the cell's two interfaces. The interface energy is against the bulk semiconductor and the strained contact, whose strain energy is the learned potential's, at the chemical potentials given, which are in the middle of any range that is left free, and against the pure element for any added atoms. That with no reservoir has each cell at the potentials that favour it least, of those that the two crystals allow with the difference between the two mixed elements held as given. A relaxation has settled once its forces are under 0.12 eV/Å and the next step promises under 0.03 eV, or once they are under 0.35 eV/Å and two steps have gained under 0.03 eV.", "check_against_measurements": {"summary": "The calculated electron barriers were compared with 84 published values, for cleanly laid metals and a few silicides on 16 semiconductors, and their difference between two semiconductors under one contact was 0.42 eV off (root mean square), or 0.38 eV without two partly finished cases. Diamond, SiC, GaN and ZnO were then set aside, as their barriers had been 0.6 to 1.2 eV off in separate checks of changing the contact, and on the other eleven it was 0.30 eV off, against 0.58 eV for predicting none, with barriers that were 0.16 eV too low on average, and nearly 0.4 eV on ZnS, ZnTe and CdTe. The difference between two contacts on one III–V crystal was worse than predicting none, and so was that between two nitrides or other such compounds on Si or Ge. On Ge, counting a later comparison, six of the seven contacts that were calculated under 0.35 eV measure 0.49 to 0.60. The ordered alloys, InAs, GaSb, AlSb, AlP, BP, BAs, BeTe, CdSe, the polar faces of CdS, compound contacts on any of these but Si and Ge, hole barriers, interface energies and the effect of changing the face are unchecked.", "properties": {"electron barrier": {"bar": "missed, with an error in a change of 0.42 eV, against a bar of 0.40 and 1.50 for predicting no change, once two partly finished cases are counted", "least_change_taken_as_resolved": "0.45 eV"}}, "failed": {"a barrier's change between two contacts on one III–V crystal": "an error in a change of 0.22 eV, against a bar of 0.40 and 0.17 for predicting no change", "a barrier's change between two nitrides or other such compounds on Si or Ge": "an error in a change of 0.36 eV, against a bar of 0.40 and 0.26 for predicting no change"}}, "notes": ["arsenic's chemical potential is against its layers as r²SCAN relaxed them, which lie much further apart than in grey arsenic", "every interface is clean and at 0 K; the search lets the outer 3 to 4 Å of each crystal mix, which for a reactive metal can take up most or all of the contact, as that may be only 11 Å thick", "the search is short and can miss the lowest arrangement, and the barriers have no image lowering or band bending", "the k-mesh is shifted to leave out the zone's centre, so states at a band's very edge aren't sampled; a negative barrier means that the Fermi level lies in the band, and its size is rough", "VASP supplied the band edges' small steps from the k-mesh to the true extrema, and the spin–orbit shift", "the two mixed elements' chemical potentials differ as the energies of formation of GaAs and GaSb do, or as nearly as the contact allows", "Ga₂AsSb is an ordered crystal, which stands for the alloy with equal parts", "a parent compound's calculated gap is 0.2 to 0.4 eV too narrow, so this crystal's is probably narrower than the real alloy's"], "caution": "Some of these results are doubtful; see the notes after them.", "electron_barrier_eV": 0.29, "hole_barrier_eV": 0.12, "hse06_band_gap_eV": 0.41, "interface_energy_J_per_m2": 0.51, "interface_energy_with_no_reservoir_J_per_m2": 0.6, "values_are": "means over the cells", "cells_without_a_result": 0, "barrier_standard_error_eV": 0.1, "barrier_standard_error_is": "from the 0.14 eV by which such a contact's cells usually scatter", "chemical_potentials_against_the_elements_eV": {"Ga": -0.2, "As": -0.63, "Sb": -0.2, "Pb": 0.0}, "cells": [{"contact_face": "(111)", "contact_strains_percent": [0.3, -3.5], "area_angstrom2": 52.3, "formula": "As12Ga24Pb22Sb15", "electron_barrier_eV": 0.29, "hole_barrier_eV": 0.12, "interface_energy_J_per_m2": 0.49, "rough_electron_barriers_at_the_semiconductors_upper_and_lower_faces_from_the_field_in_its_middle_eV": [0.37, 0.22], "k_mesh": [6, 4, 1], "largest_force_eV_per_angstrom": 0.081, "relaxation_settled": true, "thickest_mixed_layer_angstrom": 0.0, "contact_atoms": 22, "contact_atoms_over_3.6_angstrom_from_the_semiconductors": 15, "structure_from_the_learned_potential": {"lattice_angstrom": [[4.176, 4.176, 0.0], [-8.351, 4.176, 0.0], [0.669, 2.027, 39.253]], "species": ["Pb", "Pb", "Pb", "Pb", "Pb", "Pb", "Pb", "Pb", "Sb", "Sb", "Sb", "Ga", "Ga", "Ga", "As", "As", "As", "Ga", "Ga", "Ga", "Sb", "Sb", "Sb", "Ga", "Ga", "Ga", "As", "As", "As", "Ga", "Ga", "Ga", "Sb", "Sb", "Sb", "Ga", "Ga", "Ga", "As", "As", "As", "Ga", "Ga", "Ga", "Sb", "Sb", "Sb", "Ga", "Ga", "Ga", "As", "As", "As", "Ga", "Ga", "Ga", "Sb", "Sb", "Sb", "Pb", "Pb", "Pb", "Pb", "Pb", "Pb", "Pb", "Pb", "Pb", "Pb", "Pb", "Pb", "Pb", "Pb"], "cartesian_positions_angstrom": [[-1.182, 1.38, -14.624], [-2.906, 7.128, -14.692], [-3.747, 3.815, -14.644], [-6.219, 6.332, -14.602], [-0.328, 4.676, -14.6], [2.073, 4.117, -11.705], [-6.239, 4.242, -11.706], [-2.09, 4.158, -11.7], [-4.182, 2.09, -10.447], [-0.025, 2.08, -10.426], [-4.144, 6.274, -10.429], [0.001, 4.182, -8.681], [-4.174, 4.177, -8.682], [0.0, 0.001, -8.665], [-6.259, 4.18, -7.293], [2.085, 4.178, -7.292], [-2.087, 4.179, -7.296], [-2.088, 6.267, -5.914], [-6.264, 6.268, -5.912], [-2.088, 2.093, -5.914], [-4.176, 2.088, -4.326], [-4.176, 6.264, -4.326], [0.0, 2.088, -4.326], [-4.176, 4.176, -2.748], [0.0, 0.0, -2.748], [0.0, 4.176, -2.748], [-6.264, 4.176, -1.374], [2.088, 4.176, -1.374], [-2.088, 4.176, -1.374], [-2.088, 6.264, 0.0], [-6.264, 6.264, 0.0], [-2.088, 2.088, 0.0], [-4.176, 2.088, 1.579], [-4.176, 6.264, 1.579], [0.0, 2.088, 1.579], [-4.176, 4.176, 3.158], [0.0, 0.0, 3.158], [0.0, 4.176, 3.158], [-6.264, 4.176, 4.531], [2.088, 4.176, 4.531], [-2.088, 4.176, 4.531], [-2.081, 6.266, 5.911], [-6.274, 6.263, 5.913], [-2.09, 2.088, 5.909], [-4.176, 6.261, 7.48], [-0.012, 2.085, 7.501], [-4.168, 2.078, 7.501], [-4.154, 4.18, 9.066], [-0.022, -0.014, 9.073], [-0.002, 4.168, 9.096], [-6.26, 4.186, 10.412], [-2.09, 4.194, 10.479], [2.084, 4.134, 10.478], [-2.074, 2.073, 11.814], [-2.081, 6.337, 11.833], [-6.251, 6.192, 11.88], [-0.036, 1.961, 13.46], [-4.152, 2.084, 13.415], [-4.145, 6.294, 13.467], [-3.519, 4.152, 15.392], [3.234, 4.082, 15.481], [-0.193, 4.143, 15.424], [-6.397, 4.958, 16.356], [-5.058, 6.408, 18.875], [0.743, 4.684, 18.764], [-0.123, 1.386, 18.884], [-2.592, 3.809, 18.843], [-5.894, 2.902, 18.801], [-4.5, 4.401, 21.657], [-1.149, 5.233, 21.762], [1.361, 2.76, 21.719], [-3.629, 7.765, 21.728], [-2.01, 1.92, 21.782]]}, "structure_relaxed_in_r2scan": {"lattice_angstrom": [[4.176, 4.176, 0.0], [-8.351, 4.176, 0.0], [0.876, 2.181, 39.184]], "species": ["Pb", "Pb", "Pb", "Pb", "Pb", "Pb", "Pb", "Pb", "Sb", "Sb", "Sb", "Ga", "Ga", "Ga", "As", "As", "As", "Ga", "Ga", "Ga", "Sb", "Sb", "Sb", "Ga", "Ga", "Ga", "As", "As", "As", "Ga", "Ga", "Ga", "Sb", "Sb", "Sb", "Ga", "Ga", "Ga", "As", "As", "As", "Ga", "Ga", "Ga", "Sb", "Sb", "Sb", "Ga", "Ga", "Ga", "As", "As", "As", "Ga", "Ga", "Ga", "Sb", "Sb", "Sb", "Pb", "Pb", "Pb", "Pb", "Pb", "Pb", "Pb", "Pb", "Pb", "Pb", "Pb", "Pb", "Pb", "Pb"], "cartesian_positions_angstrom": [[-1.21, 1.375, -14.624], [-2.917, 7.184, -14.743], [-3.735, 3.846, -14.638], [-6.24, 6.364, -14.571], [-0.355, 4.681, -14.661], [2.102, 4.155, -11.691], [-6.203, 4.262, -11.728], [-2.047, 4.178, -11.741], [-4.153, 2.091, -10.417], [0.012, 2.074, -10.409], [-4.123, 6.275, -10.415], [0.006, 4.184, -8.669], [-4.17, 4.178, -8.677], [-0.004, 0.0, -8.654], [-6.26, 4.177, -7.286], [2.087, 4.174, -7.277], [-2.081, 4.176, -7.288], [-2.086, 6.264, -5.907], [-6.264, 6.26, -5.903], [-2.087, 2.093, -5.904], [-4.176, 2.088, -4.326], [-4.176, 6.264, -4.326], [0.0, 2.088, -4.326], [-4.176, 4.176, -2.748], [0.0, 0.0, -2.748], [0.0, 4.176, -2.748], [-6.264, 4.176, -1.374], [2.088, 4.176, -1.374], [-2.088, 4.176, -1.374], [-2.088, 6.264, 0.0], [-6.264, 6.264, 0.0], [-2.088, 2.088, 0.0], [-4.176, 2.088, 1.579], [-4.176, 6.264, 1.579], [0.0, 2.088, 1.579], [-4.176, 4.176, 3.158], [0.0, 0.0, 3.158], [0.0, 4.176, 3.158], [-6.264, 4.176, 4.531], [2.088, 4.176, 4.531], [-2.088, 4.176, 4.531], [-2.078, 6.265, 5.914], [-6.27, 6.261, 5.916], [-2.087, 2.088, 5.914], [-4.172, 6.26, 7.481], [-0.008, 2.087, 7.504], [-4.166, 2.077, 7.505], [-4.146, 4.181, 9.071], [-0.026, -0.015, 9.073], [0.0, 4.168, 9.107], [-6.261, 4.183, 10.399], [-2.085, 4.193, 10.488], [2.089, 4.13, 10.487], [-2.068, 2.069, 11.839], [-2.087, 6.34, 11.829], [-6.245, 6.181, 11.872], [-0.01, 1.946, 13.479], [-4.165, 2.086, 13.408], [-4.149, 6.286, 13.444], [-3.486, 4.146, 15.375], [3.187, 4.042, 15.482], [-0.185, 4.151, 15.418], [-6.419, 4.934, 16.249], [-5.136, 6.422, 18.847], [0.606, 4.715, 18.727], [-0.104, 1.355, 18.882], [-2.71, 3.798, 18.815], [-5.991, 2.92, 18.851], [-4.418, 4.385, 21.631], [-1.103, 5.217, 21.707], [1.389, 2.716, 21.624], [-3.607, 7.739, 21.711], [-1.961, 1.887, 21.732]]}}, {"contact_face": "(100)", "contact_strains_percent": [5.7, 5.7], "area_angstrom2": 69.7, "formula": "As16Ga32Pb29Sb20", "electron_barrier_eV": 0.29, "hole_barrier_eV": 0.13, "interface_energy_J_per_m2": 0.53, "k_mesh": [4, 4, 1], "largest_force_eV_per_angstrom": 0.089, "relaxation_settled": true, "thickest_mixed_layer_angstrom": 0.0, "contact_atoms": 29, "contact_atoms_over_3.6_angstrom_from_the_semiconductors": 21, "structure_from_the_learned_potential": {"lattice_angstrom": [[8.351, 0.0, 0.0], [0.0, 8.351, 0.0], [-0.231, -3.498, 39.577]], "species": ["Pb", "Pb", "Pb", "Pb", "Pb", "Pb", "Pb", "Pb", "Pb", "Pb", "Sb", "Sb", "Sb", "Sb", "Ga", "Ga", "Ga", "Ga", "As", "As", "As", "As", "Ga", "Ga", "Ga", "Ga", "Sb", "Sb", "Sb", "Sb", "Ga", "Ga", "Ga", "Ga", "As", "As", "As", "As", "Ga", "Ga", "Ga", "Ga", "Sb", "Sb", "Sb", "Sb", "Ga", "Ga", "Ga", "Ga", "As", "As", "As", "As", "Ga", "Ga", "Ga", "Ga", "Sb", "Sb", "Sb", "Sb", "Ga", "Ga", "Ga", "Ga", "As", "As", "As", "As", "Ga", "Ga", "Ga", "Ga", "Sb", "Sb", "Sb", "Sb", "Pb", "Pb", "Pb", "Pb", "Pb", "Pb", "Pb", "Pb", "Pb", "Pb", "Pb", "Pb", "Pb", "Pb", "Pb", "Pb", "Pb", "Pb", "Pb"], "cartesian_positions_angstrom": [[3.242, 5.716, -15.328], [4.759, 2.779, -15.292], [8.306, 4.24, -15.095], [6.799, 7.588, -15.014], [1.325, 0.964, -15.087], [4.028, 0.046, -13.376], [6.203, 5.617, -12.356], [2.134, 2.732, -12.301], [6.332, 2.373, -12.309], [2.022, 5.943, -12.232], [8.213, 6.247, -10.284], [0.088, 2.108, -10.28], [4.18, 6.218, -10.261], [4.213, 2.149, -10.27], [8.348, 8.356, -8.704], [4.182, 0.012, -8.725], [-0.004, 4.178, -8.669], [4.183, 4.181, -8.618], [6.261, 8.366, -7.309], [6.275, 4.179, -7.262], [2.093, -0.008, -7.319], [2.08, 4.18, -7.274], [6.265, 6.279, -5.912], [6.264, 2.089, -5.906], [2.088, 6.27, -5.911], [2.085, 2.082, -5.917], [8.351, 6.264, -4.326], [0.0, 2.088, -4.326], [4.176, 6.264, -4.326], [4.176, 2.088, -4.326], [0.0, 0.0, -2.748], [0.0, 4.176, -2.748], [4.176, 0.0, -2.748], [4.176, 4.176, -2.748], [6.264, 8.351, -1.374], [6.264, 4.176, -1.374], [2.088, 0.0, -1.374], [2.088, 4.176, -1.374], [6.264, 6.264, 0.0], [6.264, 2.088, 0.0], [2.088, 6.264, 0.0], [2.088, 2.088, 0.0], [8.351, 6.264, 1.579], [0.0, 2.088, 1.579], [4.176, 6.264, 1.579], [4.176, 2.088, 1.579], [0.0, 0.0, 3.158], [0.0, 4.176, 3.158], [4.176, 0.0, 3.158], [4.176, 4.176, 3.158], [6.264, 8.351, 4.531], [6.264, 4.176, 4.531], [2.088, 0.0, 4.531], [2.088, 4.176, 4.531], [6.261, 6.265, 5.907], [6.264, 2.088, 5.907], [2.084, 6.265, 5.907], [2.087, 2.088, 5.906], [4.176, 2.079, 7.491], [4.172, 6.26, 7.493], [0.001, 2.082, 7.493], [-0.004, 6.263, 7.494], [4.176, 4.168, 9.068], [-0.002, 4.172, 9.07], [4.179, -0.005, 9.08], [-0.003, -0.002, 9.082], [2.088, 4.169, 10.444], [6.262, 4.168, 10.453], [6.262, -0.005, 10.475], [2.088, 8.348, 10.46], [6.281, 6.244, 11.836], [6.26, 2.094, 11.844], [2.11, 6.25, 11.825], [2.084, 2.092, 11.832], [0.023, 6.197, 13.59], [4.201, 6.211, 13.597], [8.332, 2.103, 13.605], [4.161, 2.115, 13.604], [2.116, 8.327, 14.712], [6.298, 8.32, 14.822], [2.117, 4.16, 14.877], [6.303, 4.154, 15.073], [7.241, 6.518, 17.554], [5.454, 1.783, 17.566], [0.327, 3.25, 17.6], [3.912, 5.028, 17.62], [2.15, 8.276, 17.902], [6.302, 4.193, 19.888], [3.032, 2.576, 19.801], [7.847, 0.789, 19.718], [4.824, 7.477, 19.759], [1.321, 5.594, 19.797], [3.815, 4.952, 22.449], [0.557, 3.154, 22.213], [5.699, 1.752, 22.246], [1.954, 8.11, 22.107], [7.041, 6.738, 22.256]]}, "structure_relaxed_in_r2scan": {"lattice_angstrom": [[8.351, 0.0, 0.0], [0.0, 8.351, 0.0], [-0.234, -3.501, 39.526]], "species": ["Pb", "Pb", "Pb", "Pb", "Pb", "Pb", "Pb", "Pb", "Pb", "Pb", "Sb", "Sb", "Sb", "Sb", "Ga", "Ga", "Ga", "Ga", "As", "As", "As", "As", "Ga", "Ga", "Ga", "Ga", "Sb", "Sb", "Sb", "Sb", "Ga", "Ga", "Ga", "Ga", "As", "As", "As", "As", "Ga", "Ga", "Ga", "Ga", "Sb", "Sb", "Sb", "Sb", "Ga", "Ga", "Ga", "Ga", "As", "As", "As", "As", "Ga", "Ga", "Ga", "Ga", "Sb", "Sb", "Sb", "Sb", "Ga", "Ga", "Ga", "Ga", "As", "As", "As", "As", "Ga", "Ga", "Ga", "Ga", "Sb", "Sb", "Sb", "Sb", "Pb", "Pb", "Pb", "Pb", "Pb", "Pb", "Pb", "Pb", "Pb", "Pb", "Pb", "Pb", "Pb", "Pb", "Pb", "Pb", "Pb", "Pb", "Pb"], "cartesian_positions_angstrom": [[3.176, 5.709, -15.352], [4.705, 2.726, -15.308], [8.359, 4.352, -15.111], [6.88, 7.523, -15.148], [1.362, 0.994, -15.242], [3.994, 0.034, -13.419], [6.182, 5.67, -12.354], [2.132, 2.663, -12.296], [6.382, 2.412, -12.314], [1.977, 5.913, -12.222], [8.192, 6.256, -10.262], [0.087, 2.084, -10.251], [4.15, 6.227, -10.266], [4.247, 2.149, -10.287], [8.344, 8.346, -8.681], [4.183, 0.019, -8.735], [-0.005, 4.174, -8.676], [4.185, 4.179, -8.631], [6.254, 8.362, -7.303], [6.274, 4.176, -7.265], [2.097, -0.008, -7.317], [2.081, 4.18, -7.281], [6.265, 6.272, -5.911], [6.262, 2.087, -5.906], [2.091, 6.267, -5.912], [2.085, 2.083, -5.919], [8.351, 6.264, -4.326], [0.0, 2.088, -4.326], [4.176, 6.264, -4.326], [4.176, 2.088, -4.326], [0.0, 0.0, -2.748], [0.0, 4.176, -2.748], [4.176, 0.0, -2.748], [4.176, 4.176, -2.748], [6.264, 8.351, -1.374], [6.264, 4.176, -1.374], [2.088, 0.0, -1.374], [2.088, 4.176, -1.374], [6.264, 6.264, 0.0], [6.264, 2.088, 0.0], [2.088, 6.264, 0.0], [2.088, 2.088, 0.0], [8.351, 6.264, 1.579], [0.0, 2.088, 1.579], [4.176, 6.264, 1.579], [4.176, 2.088, 1.579], [0.0, 0.0, 3.158], [0.0, 4.176, 3.158], [4.176, 0.0, 3.158], [4.176, 4.176, 3.158], [6.264, 8.351, 4.531], [6.264, 4.176, 4.531], [2.088, 0.0, 4.531], [2.088, 4.176, 4.531], [6.262, 6.264, 5.909], [6.266, 2.086, 5.91], [2.088, 6.264, 5.914], [2.089, 2.086, 5.914], [4.181, 2.078, 7.492], [4.178, 6.259, 7.495], [-0.001, 2.082, 7.494], [-0.005, 6.264, 7.489], [4.178, 4.165, 9.069], [0.001, 4.176, 9.064], [4.184, -0.006, 9.082], [-0.007, -0.006, 9.079], [2.086, 4.164, 10.431], [6.269, 4.17, 10.448], [6.266, -0.004, 10.476], [2.086, 8.342, 10.438], [6.275, 6.245, 11.855], [6.263, 2.096, 11.859], [2.104, 6.249, 11.821], [2.089, 2.076, 11.828], [0.032, 6.229, 13.582], [4.19, 6.231, 13.593], [8.345, 2.08, 13.61], [4.154, 2.102, 13.573], [2.124, 8.328, 14.816], [6.317, 8.333, 15.017], [2.129, 4.148, 14.928], [6.344, 4.174, 15.214], [7.329, 6.485, 17.625], [5.409, 1.834, 17.666], [0.289, 3.183, 17.659], [3.9, 5.114, 17.663], [2.156, 8.287, 18.049], [6.276, 4.201, 19.911], [2.981, 2.637, 19.77], [7.845, 0.796, 19.735], [4.863, 7.477, 19.685], [1.363, 5.596, 19.761], [3.825, 4.912, 22.389], [0.518, 3.167, 22.086], [5.647, 1.675, 22.24], [2.001, 8.15, 21.983], [7.054, 6.802, 22.26]]}}], "notes_on_the_results": {"notes": ["in cells 1 and 2 the two interfaces together are rich in the semiconductor's anions, as the search could choose among a face's endings and add atoms; a real contact with fewer to draw on could have another barrier", "the search could add or remove atoms at the chemical potentials given, as if from a reservoir, and the interface energy includes what that gained; had the two crystals been their only source, with pure elements left over or the alloy's proportions shifted, the same cells would give 0.60 J/m², or less if those elements reacted in turn", "along (001) this ordered alloy is a stack of pure planes, and the search tried only three of each face's four endings, so which parent compound's layer meets the contact, and a surplus of up to a plane, may come from that limit or from only a slight preference"]}, "run_times": ["structure search with the learned potential PET-MAD, 2 runs (73 to 97 atoms): 279 to 289 s each on 16 vCPUs (AMD EPYC, Intel Xeon).", "r²SCAN relaxation in our DFT code, 2 runs (73 to 97 atoms): 42 to 117 s each on 16 vCPUs (AMD EPYC).", "r²SCAN single point in our DFT code (73 atoms): 310 s on 16 vCPUs (AMD EPYC).", "r²SCAN single point in our DFT code (97 atoms): 190 s on 16 vCPUs (AMD EPYC)."]}